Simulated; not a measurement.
{"formula": "Tl2AgNbS4", "space_group": "Fddd", "property": "Bader charges", "method": {"name": "r²SCAN+rVV10, with Bader's analysis of the density", "program": "our DFT code", "known_error": "In our tests on over 100 crystals, our DFT code's and VASP's mean charges of an element differed by 0.01 e in the median, and by about 0.3 e at most, in perchlorates, where our DFT code's match a calculation with all the electrons."}, "notes": ["A Bader charge is not an oxidation state: in a salt it's usually smaller, and in an alloy it also counts how the atoms share the space.", "Our own script averages the atoms' charges, and gives any maximum of the density on a bond between two like atoms of a non-metal or metalloid to those atoms.", "The values leave out spin–orbit coupling.", "The remaining notes are on the crystal's structure and ground state.", "r²SCAN+rVV10 puts Cu's and Ag's filled d levels too high, so such a compound's gap is typically 0.6 to 1.1 eV too narrow, and can close."], "values": {"mean_charges_e": {"Tl": 0.65, "Ag": 0.34, "Nb": 1.85, "S": -0.87}, "mean_basin_volumes_Å3": {"Tl": 30.8, "Ag": 21.0, "Nb": 13.4, "S": 29.1}}, "structure": {"origin_choice": 2, "cell": {"a": 5.909, "b": 13.043, "c": 22.056}, "sites": [["Tl", "16g", 0.125, 0.125, 0.4464], ["Ag", "8a", 0.125, 0.125, 0.125], ["Nb", "8b", 0.125, 0.125, 0.625], ["S", "32h", 0.0884, 0.2715, 0.9363]], "relaxed_in": "r²SCAN+rVV10", "starting_structure": "a calculated one, made by putting other elements into a structure from the Materials Project or the Crystallography Open Database and relaxing it with the learned potential PET-OMat"}, "ground_state": {"method": "r²SCAN+rVV10", "program": "our DFT code", "energy_above_hull_meV_per_atom": 11, "magnetic_order": "none"}, "notes_on_the_results": {"notes": ["The remaining notes are on the crystal's structure and ground state.", "The crystal lies 11 meV per atom above another structure of this formula, one built by analogy with a form of Tl₂AgTaS₄, in space group P2_1/c."]}, "run_times": {"this_property": ["Our DFT code, r²SCAN+rVV10 single point with Bader charges (16 atoms, 120 k-points): 10 s on 16 vCPUs (AMD EPYC)."]}}